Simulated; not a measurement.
{"formula": "C12H14Cl2N2", "space_group": "Pnnm", "property": "spin–orbit splittings at the band edges", "method": {"name": "r²SCAN with spin–orbit coupling", "program": "dft", "known_error": "In our tests on 11 semiconductors with no atom heavier than tellurium, r²SCAN's split-off energies were typically 5% under the measured ones (in Carrier and Wei, arXiv:cond-mat/0403409), while its gaps are usually too narrow, and its spin splittings have had only one test against measurement (Sakano et al., arXiv:1205.3005)."}, "notes": ["The bands, and so the gap, were made self-consistent with spin–orbit coupling, with no atom moved.", "The crystal has an inversion, which with time reversal keeps every level twofold, so no band's spins are split.", "Coordinates of k are in the reciprocal axes of the conventional cell.", "The remaining notes are on the crystal's structure and ground state.", "In a crystal of molecules, the gap in r²SCAN+rVV10 was typically 35 to 45% narrower than by G₀W₀ in our tests."], "structure": {"cell": {"a": 6.34, "b": 13.113, "c": 7.105}, "sites": [["C", "4g", 0.0971, 0.0309, 0], ["C", "4g", 0.3309, 0.8028, 0], ["C", "8h", 0.1196, 0.6141, 0.3352], ["C", "8h", 0.1935, 0.0608, 0.1686], ["H", "4g", 0.3767, 0.7224, 0], ["H", "8h", 0.0323, 0.6351, 0.2094], ["H", "8h", 0.1287, 0.0412, 0.3045], ["H", "8h", 0.2569, 0.3211, 0.3725], ["N", "4g", 0.4727, 0.138, 0], ["Cl", "4g", 0.2711, 0.3698, 0]], "relaxed_in": "r²SCAN+rVV10", "starting_structure": "a measured one from the Crystallography Open Database"}, "values": {"r²SCAN_gap_without_the_coupling_eV": 2.09, "r²SCAN_gap_with_the_coupling_eV": 2.07, "valence_top_at": "zone-boundary point k = (0, 0.5, 0.5)", "conduction_bottom_at": "near k = (0.42, 0, 0)", "valence_spin_splitting_meV": 0, "valence_spin_splitting_coefficient_α_eV_Å": 0, "conduction_spin_splitting_meV": 0, "conduction_spin_splitting_coefficient_α_eV_Å": 0}, "ground_state": {"method": "r²SCAN+rVV10", "program": "dft", "energy_above_hull_meV_per_atom": 213, "magnetic_order": "none"}, "notes_on_the_results": {"notes": ["Without the coupling, neither edge is a threefold level that lies clear of the other bands, so no split-off energy is given.", "The remaining notes are on the crystal's structure and ground state.", "Another structure of this formula, a measured one (COD 1556810) in space group P-1, made of separate Cl and C₁₂H₁₄N₂ groups whose atoms are bonded differently, lies 62 meV per atom below the crystal."]}, "run_times": {"this_property": ["r²SCAN single point (60 atoms, 18 k-points): 24 s on 4 vCPUs (Intel Xeon).", "r²SCAN single point (60 atoms, 64 k-points): 14 s on 16 vCPUs (Intel Xeon).", "r²SCAN single point with band energies, 3 runs (60 atoms, 18 k-points): from 4 s (bands at 7 k-points) to 20 s (bands at 24 k-points) on 16 vCPUs, summing to 41 s.", "r²SCAN+SOC single point with band energies (60 atoms, 18 k-points, with a search for the band edges over many further k-points): 17 s on 16 vCPUs (Intel Xeon).", "Together these used 21 vCPU-minutes."]}}